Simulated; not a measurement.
{"formula": "Na5Mo2F13", "space_group": "C2/m", "property": "electric field gradients and quadrupole couplings", "method": {"name": "r²SCAN+U (U = 2.7 eV on Mo)", "program": "dft", "known_error": "In our tests on 74 crystals, none a known magnet or with a U, 83 quadrupole couplings lay typically 10% from the measured ones, but small ones can be far off, and in four salts with nearly degenerate d orbitals Fe's Mössbauer splittings were mostly 1.6 to 3 times too large."}, "notes": ["The gradients are for atoms at rest. Vzz is the tensor's principal value of largest size. A coupling is the size of eQVzz/h, for the isotope's tabulated quadrupole moment Q (Stone, IAEA, INDC(NDS)-0833, 2021). A site's number counts its element's sites in the structure's order.", "The gradients are those of the magnetic state, whose order, uneven filling of the orbitals or slight distortion can give a site a gradient or an asymmetry that the structure's symmetry forbids. Where it makes a site's atoms differ, the largest is given. An NQR line leaves out the hyperfine field of that order, which would split it.", "The remaining notes are on the crystal's structure and ground state.", "The gap in r²SCAN+U may be too narrow, but a U on Mo or W can also open a gap in a crystal that is really a metal.", "r²SCAN+U can choose the wrong magnetic order, or give one to a crystal that really has none."], "caution": "The crystal's structure or ground state is in some doubt; see the notes after the results.", "structure": {"cell": {"a": 11.421, "b": 5.436, "c": 8.302, "beta": 97.01}, "sites": [["Na", "2a", 0, 0, 0], ["Na", "4i", 0.1623, 0, 0.4258], ["Na", "4i", 0.28, 0, 0.8463], ["Mo", "4i", 0.4262, 0, 0.2593], ["F", "2d", 0, 0.5, 0.5], ["F", "8j", 0.0594, 0.2619, 0.2461], ["F", "8j", 0.1344, 0.2795, 0.9256], ["F", "8j", 0.1824, 0.2621, 0.6434]], "relaxed_in": "r²SCAN+U (U = 2.7 eV on Mo)", "starting_structure": "a calculated one from the Open Quantum Materials Database"}, "values": {"sites": {"Na1": {"Vzz_1e21_V_per_m2": 0.98, "asymmetry": 0.05, "Vzz_axis": "at 80° to its shortest bond (to F)", "isotope": "23Na", "quadrupole_coupling_size_MHz": 2.47, "highest_NQR_line_MHz": 1.24}, "Na2": {"Vzz_1e21_V_per_m2": 0.86, "asymmetry": 0.06, "Vzz_axis": "at 79° to its shortest bond (to F)", "isotope": "23Na", "quadrupole_coupling_size_MHz": 2.17, "highest_NQR_line_MHz": 1.08}, "Na3": {"Vzz_1e21_V_per_m2": -0.4, "asymmetry": 0.58, "Vzz_axis": "at 34° to its shortest bond (to F)", "isotope": "23Na", "quadrupole_coupling_size_MHz": 0.994, "highest_NQR_line_MHz": 0.524}, "Mo": {"Vzz_1e21_V_per_m2": 9.07, "asymmetry": 0.71, "isotope": "95Mo", "quadrupole_coupling_size_MHz": 4.82, "highest_NQR_line_MHz": 1.34}, "F1": {"Vzz_1e21_V_per_m2": 13.9, "asymmetry": 0.38}, "F2": {"Vzz_1e21_V_per_m2": 9.39, "asymmetry": 0.33}, "F3": {"Vzz_1e21_V_per_m2": 11.6, "asymmetry": 0.09}, "F4": {"Vzz_1e21_V_per_m2": 8.99, "asymmetry": 0.35}}}, "ground_state": {"method": "r²SCAN+U", "program": "dft", "energy_above_hull_meV_per_atom": 0, "magnetic_order": "antiferromagnetic"}, "notes_on_the_results": {"notes": ["The remaining notes are on the crystal's structure and ground state.", "In rougher runs, whose k-points may differ, another magnetic order lies only 2.0 meV per Mo above the one that is given, and has a gap in r²SCAN+U that is about 0.3 eV narrower.", "The electrons with a U may settle in several states, and this is the lowest that a search found in this cell."]}, "run_times": {"this_property": ["r²SCAN+U single point with electric field gradients (20 atoms, 180 k-points, spin-polarised): 36 s on 16 vCPUs (AMD EPYC)."]}}